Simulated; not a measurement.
{"material": "amorphous Ti₅₁Si₃₅Ta₁₄ oxide", "nominal_atomic_percent": {"O": 67.43, "Si": 11.4, "Ta": 4.56, "Ti": 16.61}, "how_its_cells_were_made": "The learned potential PET-MAD-S 1.6 cooled 6 melts of about 101 atoms (starting temperature 3500 to 4400 K) at 76 to 97 K/ps, with its pressure corrected to DFT's, to 45% of their starting temperature, and then to 300 K in a few ps. VASP, in r²SCAN+rVV10 without spin, then relaxed each glass's atoms and volume at 0 K. Springs kept the hot anions from pairing. So fast a quench leaves more disorder than a real glass has, and the composition may really crystallise or unmix.", "cell": "Number 5 of 6. One cell's values scatter about the glass's.", "atoms_in_the_cell": {"O": 68, "Si": 12, "Ta": 4, "Ti": 17}, "structure": {"method": "A learned potential's quench, last relaxed in r²SCAN+rVV10 by our DFT code.", "cubic_cell_side_angstrom": 10.927, "positions_angstrom": {"O": [[3.0, 5.36, 5.74], [4.18, 1.91, 10.9], [0.22, 10.76, 0.07], [7.56, 6.2, 10.0], [4.42, 6.87, 0.05], [6.22, 0.17, 1.43], [9.6, 6.49, 8.34], [1.46, 7.61, 7.56], [0.71, 4.4, 4.79], [2.04, 6.13, 9.9], [6.67, 2.83, 0.23], [8.93, 7.72, 0.81], [2.9, 4.01, 9.14], [5.44, 10.31, 3.81], [6.16, 5.46, 1.5], [6.41, 0.79, 9.25], [4.46, 6.74, 8.18], [8.09, 9.09, 9.35], [0.9, 7.05, 3.85], [1.12, 10.84, 5.51], [5.91, 0.76, 5.9], [2.84, 0.43, 1.97], [4.83, 2.32, 2.61], [0.11, 4.32, 9.74], [1.44, 1.88, 8.84], [10.42, 3.04, 2.33], [3.59, 0.55, 4.86], [8.05, 2.23, 6.41], [10.48, 9.37, 6.5], [5.85, 9.41, 7.31], [0.5, 5.18, 1.26], [9.36, 8.26, 3.38], [6.32, 3.29, 8.03], [5.61, 5.65, 5.94], [8.71, 3.34, 8.84], [9.36, 5.41, 2.92], [9.16, 10.2, 1.6], [4.49, 5.18, 3.57], [10.84, 7.84, 9.9], [2.12, 2.27, 3.6], [9.62, 6.65, 5.72], [5.33, 9.15, 10.03], [5.06, 8.18, 5.29], [1.16, 10.11, 8.74], [10.5, 1.88, 5.22], [10.03, 1.94, 10.56], [2.29, 9.24, 3.6], [3.24, 9.64, 6.59], [8.42, 1.68, 1.89], [4.64, 3.28, 5.33], [8.46, 10.92, 5.21], [3.31, 4.46, 1.05], [4.59, 9.02, 1.6], [2.16, 3.09, 6.67], [9.01, 4.27, 0.46], [9.99, 0.71, 7.84], [3.0, 7.01, 2.28], [4.02, 1.88, 8.21], [5.29, 4.5, 9.95], [0.88, 8.44, 1.57], [7.43, 7.26, 7.13], [0.24, 0.6, 2.94], [8.23, 4.77, 6.76], [7.04, 8.76, 2.32], [2.78, 8.92, 10.57], [1.58, 2.66, 0.64], [0.81, 5.17, 7.3], [6.87, 1.9, 3.95]], "Si": [[1.66, 4.54, 6.1], [8.62, 8.73, 2.02], [5.8, 9.79, 2.35], [1.8, 7.91, 2.81], [2.64, 2.73, 8.17], [7.39, 1.19, 5.35], [4.44, 4.89, 5.14], [8.7, 6.28, 6.98], [4.26, 8.5, 0.11], [10.03, 4.53, 1.77], [9.71, 3.48, 10.07], [7.81, 3.41, 7.48]], "Ta": [[5.4, 2.35, 9.46], [1.41, 9.4, 7.02], [10.06, 0.91, 1.46], [2.05, 0.19, 3.76]], "Ti": [[6.61, 1.85, 1.84], [0.42, 2.79, 3.98], [1.64, 4.38, 0.05], [3.18, 2.12, 1.46], [0.17, 0.74, 9.24], [0.99, 9.02, 10.8], [4.84, 9.94, 5.69], [6.84, 4.83, 0.04], [8.82, 7.54, 9.92], [10.1, 0.21, 6.05], [0.64, 6.38, 8.63], [3.91, 5.74, 9.5], [4.93, 1.79, 4.42], [10.07, 6.74, 4.01], [5.64, 7.28, 6.76], [4.27, 5.75, 1.89], [6.49, 9.9, 8.92]]}}, "density": {"method": "The volume that VASP's r²SCAN+rVV10 gave after the learned potential's quench.", "known_error": "It was 4% from the measured density (root mean square) in 45 oxide glasses and dense films.", "g_per_cm3": 3.77}, "thermal_conductivity": {"method": "Calculated by the harmonic theory of Allen and Feldman, in r²SCAN+rVV10 without spin, by our plane-wave PAW DFT code. That relaxed the cell's atoms again at its volume, to 0.003 eV/Å, and found its force constants by perturbation theory, at 500 eV and Γ. They were interpolated to 4×4×4 wavevectors, with the long-ranged forces of the Born charges. A mode's diffusivity sums its couplings to the others by the heat flux, and we gave that sum's delta function a Gaussian's standard deviation of 1.3 meV, which is four spacings of the lower half of the modes. The modes have Bose–Einstein statistics, and the structure is frozen at every temperature. Anharmonicity, the long free paths of sound waves, any electrons' heat and a film's interfaces are left out.", "known_error": "It usually reads low, and it failed its check on films. For about 55 bulk oxide glasses at room temperature, it gave a median 0.8 of the measured value, and 0.65 to 1.1 for eight in ten. About a quarter of those were measured as diffusivities, which we multiplied by our own heat capacities. For 19 oxide and nitride films the median was 0.8 too, but that range was 0.5 to 1.6, and it predicted the changes between one laboratory's films no better than assuming none. In–Zn and In–Ga–Zn oxides read 0.45 to 0.75, and no oxide of Hf or Zr could be checked. Other temperatures are nearly unchecked, and the cold values can be much lower still, as Si₃N₄'s was at 100 K.", "at_300_k_w_per_m_k": 0.889, "along_x_y_and_z_at_300_k_w_per_m_k": [0.921, 0.855, 0.89], "by_temperature_w_per_m_k": {"100 K": 0.432, "150 K": 0.607, "200 K": 0.731, "250 K": 0.821, "300 K": 0.889, "400 K": 0.98, "500 K": 1.04, "600 K": 1.07}}, "dielectric_response": {"method": "Perturbation theory in r²SCAN+rVV10 by our DFT code, on a shifted 2×2×2 mesh, with the ions' part from the harmonic modes at Γ. One soft mode can dominate that part in a cell.", "known_error": "These weren't themselves checked against measurements. In 356 oxide cells both constants were a median 2% above those of a method in VASP, whose static constant erred by about 25% against measured oxides. That one was 1.6 to 1.8 times too high for five of nine films with much La or Zr, and only 0.4 to 0.6 of the four highest measured constants, those of Nb₂O₅, SrTa₂O₆, LaLuO₃ and a bismuth borate.", "electronic_dielectric_constant": 3.8, "static_dielectric_constant": 13.3, "mean_born_charges_e": {"O": -2.22, "Si": 3.91, "Ta": 6.22, "Ti": 4.67}}, "run_times": ["r²SCAN+rVV10 relaxation, perturbation theory with a field and Allen–Feldman sums in our DFT code (101 atoms): 509 s on 16 vCPUs (AMD EPYC)."]}